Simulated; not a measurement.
{"fragment": "AlH", "formula": "AlH", "face": "NiAl(110)", "about": "Part of a network of reactions for the thermal atomic layer deposition of NiAl on itself. The slab was cut from the crystal at rev-vdW-DF2's lattice (a = 2.881 Å), and is 6.2 Å thick, with its lowest 50% of atoms held and Al and Ni outermost. In rev-vdW-DF2 it had the lowest surface energy of 8 endings of 5 low-index faces that aren't polar, each in its smallest cell, at chemical potentials midway between those of the film's equilibria with its two neighbouring solids. In rev-vdW-DF2's tests of this slab with Cl, CO and an adatom, a finer k-mesh than the energies' moved an energy of adsorption by up to 0.02 eV (1.2%), a wider cell (where the site was the same) by 0.01 eV (1.1%), and more held layers by 0.04 eV (2.9%), where the percentages are of those energies' mean size.", "method": "Plane-wave PAW DFT. rev-vdW-DF2 made the structures and vibrations, from starts that learned potentials proposed, and r²SCAN+rVV10, optB88-vdW and RPBE are single points on those structures. optB88-vdW is close kin to rev-vdW-DF2, so their agreement shows little, and RPBE has no dispersion, so it binds large fragments too weakly. A star marks what is adsorbed. Each fragment is alone in its cell on a clean face, where a film that grows is crowded and rough. Energies are electronic, with no zero-point energy unless they say so. The slab is Al32Ni32, with its lowest 32 atoms held, in a cell of 0.94 nm² by 22.5 Å, with a dipole correction. Its k-mesh is 2×2 shifted for structures and 3×3 for energies, which are extrapolated from a Gaussian smearing of 0.2 eV. Each energy had a search for lower electronic states. rev-vdW-DF2's also tested for a magnet, and the other methods have spin only where it found one. Free molecules and solids were relaxed in rev-vdW-DF2 too, in cells and meshes of their own, and each method has one cutoff for them and the slab. Atoms count as bonded within 1.22 times the sum of their covalent radii plus 0.1 Å, and hollows of different stacking aren't told apart. Wavenumbers are with the slab held still, so by the reduced mass the stretch of a bond to one of its atoms is too low, by up to about half where that atom is much the lighter.", "search": "The learned potential PET-MAD relaxed 32 starts, which were made by docking it at random sites. It then tried 16 changes to the lowest. Another learned potential relaxed 48 more starts. DFT relaxed 3 of the proposed structures.", "known_errors": ["Against 9 binding energies of H, O and small molecules on Ru, Rh and Ir, derived from measurements, the mean absolute error was 0.33 eV (29% of the mean size) in rev-vdW-DF2, 0.49 (43%) in r²SCAN+rVV10, 0.33 (29%) in optB88-vdW and 0.29 (25%) in RPBE. In rev-vdW-DF2, all of them were too strong. RPBE's error is mostly that of NH₃ and two alkanes, which it binds too weakly or not at all. In rev-vdW-DF2, 7 differences between them of over 0.2 eV (0.61 on average) were 25% off, and 100% had the right sign. So rev-vdW-DF2 missed our pass mark (0.2 eV and 25%, with differences under 50% off and 85% right in sign). Trends between faces are barely tested. No measured case had a halogen, a precursor or a large ligand, or was on Mo or a compound.", "In all 26 whole reactions that were checked against tabulated enthalpies (of metal halides, carbonyls and RuO₄), all four methods put the way from the gaseous precursor to the film too far uphill, by a mean 1.6 to 1.9 eV a molecule (47% to 57% of the mean size). Their spread doesn't show this error, and how it's shared among the steps is unknown.", "A random 75 early fragments were searched again, about three times as hard and from another seed. In rev-vdW-DF2 that found a state over 0.1 eV lower (3% of a mean formation energy) in 6 of them, by at most 0.8 eV. The larger ones among them had had about 50 to 65 starts on PET-MAD, where later ones have 112."], "first_starts_that_became_something_else_on_PET-MAD": {"Al* + H*": 4}, "formation_energy_eV": {"reaction": "Al(solid) + 0.5 H2(g) → AlH*", "rev-vdW-DF2": -0.43, "r²SCAN+rVV10": -0.52, "optB88-vdW": -0.5, "RPBE": -0.28, "range": "0.24 eV, 55% of their mean size (0.09 eV without RPBE)", "signs": "agree"}, "in_rev-vdW-DF2": {"bonded": "Al to 2 Al and 2 Ni", "bonds_to_the_slab_Å": {"Al1–Ni(s)": [2.37, 2.37], "Al1–Al(s)": [2.79, 2.79]}, "own_bonds_Å": {"Al1–H2": 1.59}, "bader_charge_e": 0.78, "bader_charges_e": {"Al1": 1.47, "H2": -0.69}, "work_function_eV": {"clean": 4.89, "with_it": 4.87}, "d_band_centre_of_the_bonded_atoms_when_clean_eV": -1.53, "largest_move_of_a_slab_atom_Å": 0.09, "wavenumbers_cm-1": "140 142 302 367 406 1868", "poses_and_their_eV_above_it_on_the_structures_mesh": [["Al to 2 Al and 2 Ni", 0.0], ["Al to 2 Al and 2 Ni; H to 1 Ni", 0.47]], "structure_Å": "Al1 0.00 0.00 1.78; H2 0.00 0.00 3.37; Al(s) -1.73 1.22 -0.04; Al(s) 1.73 -1.22 -0.04; Ni(s) 0.82 1.16 -0.11; Ni(s) -0.82 -1.16 -0.11"}, "run_times": ["a search for a fragment's poses with the learned potential PET-MAD (66 atoms): 109 s on 16 vCPUs (AMD EPYC).", "relaxations with a learned potential, and not DFT (66 atoms): 2 s on one shared H100.", "rev-vdW-DF2 relaxation of a slab, 4 runs (64 to 66 atoms): 23 to 90 s each on 16 vCPUs (AMD EPYC).", "rev-vdW-DF2 single point on a slab, with a search for lower electronic states, 3 runs (64 to 66 atoms): 11 to 187 s each on 16 vCPUs (AMD EPYC).", "r²SCAN+rVV10 single point on a slab, with a search for lower electronic states, 2 runs (64 to 66 atoms): 71 to 108 s each on 16 vCPUs (AMD EPYC).", "optB88-vdW single point on a slab, with a search for lower electronic states, 2 runs (64 to 66 atoms): 18 to 32 s each on 16 vCPUs (AMD EPYC).", "RPBE single point on a slab, with a search for lower electronic states, 2 runs (64 to 66 atoms): 17 to 32 s each on 16 vCPUs (AMD EPYC).", "rev-vdW-DF2 force constants of an adsorbate by finite differences in the DFT code (66 atoms): 114 s on 16 vCPUs (AMD EPYC)."]}